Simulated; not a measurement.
{"formula": "WFe2Ir", "space_group": "I-4m2", "property": "magnetic ground state among collinear orders", "method": {"name": "r²SCAN", "program": "dft", "known_error": "On metals of V to Ni other than oxides and halides in our tests, it told rightly whether a magnet has a net moment or is an antiferromagnet in 82 of 96, made strong magnets' net moments 14% too large on average, and gave moments to 13 of 22 that have no magnetic order. Its competing phases and elements may have used any of our builds. Put on one zero, their energies agreed within 0.13 meV per atom in nine of ten, but about one magnetic run in fifty ended in another state."}, "notes": ["The moments are spins alone, and a site's is that within a sphere whose radius is about 0.4 of its atom's shortest bond.", "A label such as Fe1 counts that element's sites, in the structure's order.", "The values with spin–orbit coupling rest on a further run, with no atom moved and the spins started along c. All the others leave it out.", "Moments that are too large can reverse the polarisation's sign, as they do in iron.", "r²SCAN puts the magnetic metals Cr, Fe and Co too low in energy beside many of their compounds, so one that has been made can seem unstable, most of all where that element is among its competing phases.", "In our tests r²SCAN made most magnetic metals' net moments too large, a few by over half. A weak moment can be several times too large, and even a large one may not be real."], "caution": "Some of these results are doubtful; see the notes after them.", "values": {"magnetic_order": "ferromagnetic", "kind_of_order_is_decided_in_this_method": true, "net_moment_μB_per_formula_unit": 4.35, "magnetisation_T": 0.95, "site_moments_μB": {"W": -0.47, "Fe1": 2.66, "Fe2": 2.44, "Ir": 0.06}, "spin_polarisation_at_fermi_level_percent": -41, "with_spin_orbit": {"sizes_of_spin_moments_μB": {"W": 0.45, "Fe": {"from": 2.44, "to": 2.65}}, "net_spin_moment_μB_per_formula_unit": 4.36}, "without_it_on_the_same_k_points": {"sizes_of_spin_moments_μB": {"W": 0.47, "Fe": {"from": 2.44, "to": 2.66}}, "net_spin_moment_μB_per_formula_unit": 4.35}, "list_of_orders": [{"order": "parallel spins", "energy_meV_per_magnetic_atom": 0}, {"order": "spins opposed in 1/4 of the Fe1–Fe2 pairs at 2.68 Å, half of the Fe1–Fe1 pairs at 4.67 Å and 3/4 of the Fe1–Fe2 pairs at 6.07 Å", "energy_meV_per_magnetic_atom": 52}, {"order": "spins opposed in 1/4 of the Fe1–Fe2 pairs at 2.68 Å, half of the Fe1–Fe1 pairs at 4.67 Å and 1/4 of the Fe1–Fe2 pairs at 6.07 Å", "energy_meV_per_magnetic_atom": 54}, {"order": "spins opposed in all of the Fe1–Fe2 pairs at 2.68 Å, none of the Fe1–Fe1 pairs at 4.67 Å and all of the Fe1–Fe2 pairs at 6.07 Å", "energy_meV_per_magnetic_atom": 104}]}, "structure": {"cell": {"a": 3.724, "c": 7.701}, "sites": [["W", "2a", 0, 0, 0], ["Fe", "2b", 0, 0, 0.5], ["Fe", "2c", 0, 0.5, 0.25], ["Ir", "2d", 0, 0.5, 0.75]], "relaxed_in": "r²SCAN", "starting_structure": "a calculated one from the Alexandria database"}, "ground_state": {"method": "r²SCAN", "program": "dft", "energy_above_hull_meV_per_atom": 152}, "notes_on_the_results": {"notes": ["By their coarse meshes of k-points, the list's energies can be several meV off.", "The polarisation is averaged over about 0.1 eV, and is negative since it favours the minority spin.", "The opposed moments on W are too small to count in the order's name, and over 0.5 μB they would make it ferrimagnetic.", "This is the lowest state found from 12 collinear starts. The list's distances and energies, per Fe, are from rougher runs with fewer k-points, on the structure relaxed from parallel spins. With the two compared states relaxed and with the full k-points, the best other state (spins opposed in half of the Fe1–Fe2 pairs at 2.68 Å, all of Fe1–Fe1 at 4.67 Å and half of Fe1–Fe2 at 6.07 Å) lies 17.5 meV per Fe higher. The list leaves out further states, from +57 up.", "The best other state, which lay at +57 meV per Fe in the rougher runs, has relaxed into a structure that differs from the ground state's by a strain of up to 4.8% and shifts of up to 0.06 Å. A start with parallel spins that is relaxed from there reaches no clearly lower form."]}}